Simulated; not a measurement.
{"formula": "Ba2SnS4", "space_group": "P2_1/c", "property": "band gap under pressure", "method": {"name": "r²SCAN+rVV10, from cells of slightly less and more volume with the shape and atoms relaxed, at 0 K", "program": "dft", "known_error": "In our tests of r²SCAN on nine mostly stiff crystals without moments, the gap's dE/d ln V was on average 1.0 eV from the measured one and its dE/dP 7 meV per GPa, though a soft crystal's error per GPa can be many times that."}, "notes": ["The slopes leave out spin–orbit coupling, which can change them.", "The remaining notes are on the crystal's structure and ground state.", "The gap in r²SCAN+rVV10 is typically 20 to 30% too narrow, by our tests."], "caution": "Some of these results are doubtful; see the notes after them.", "values": {"gap_slope_with_pressure_meV_per_GPa": 21.3, "gap_slope_with_log_volume_eV": -0.81, "least_direct_gap_slope_with_log_volume_eV": -0.81, "hydrostatic_bulk_modulus_GPa": 38.2}, "structure": {"cell": {"a": 8.543, "b": 8.488, "c": 11.998, "beta": 112.59}, "sites": [["Ba", "4e", 0.0434, 0.2018, 0.3519], ["Ba", "4e", 0.4289, 0.1264, 0.1653], ["Sn", "4e", 0.2991, 0.6871, 0.9901], ["S", "4e", 0.0885, 0.6142, 0.4422], ["S", "4e", 0.2425, 0.0167, 0.6089], ["S", "4e", 0.2711, 0.5979, 0.7944], ["S", "4e", 0.4291, 0.1931, 0.9026]], "relaxed_in": "r²SCAN+rVV10", "starting_structure": "a calculated one from the Materials Project"}, "ground_state": {"method": "r²SCAN+rVV10", "program": "dft", "energy_above_hull_meV_per_atom": 0, "band_gap_eV": 2.42, "band_gap_with_spin_orbit_eV": 2.42, "magnetic_order": "none"}, "notes_on_the_results": {"notes": ["With 2% less and more volume (steps of 0.02 in ln V), and the shape and atoms relaxed, the pressure changes by +0.80 and −0.72 GPa, which is a bulk modulus of 38.2 GPa. Each 1% of volume changes a by 0.40%, b by 0.32% and c by 0.21%, and the angles too.", "The r²SCAN+rVV10 gap changes by +17 meV when squeezed and by −15 meV when stretched, so dE/d ln V is −0.81 eV and dE/dP is 21.3 meV per GPa.", "The gap stays direct, so the least direct gap has nearly the same slope.", "A slope of under 1 eV in the volume is within the method's error, so even its sign is unsure."]}, "run_times": {"this_property": ["r²SCAN+rVV10 relaxation in a fixed cell, 9 runs (28 atoms, 60 k-points): from 30 s (2 steps) to 73 s (6 steps) on 16 vCPUs (AMD EPYC), summing to 6.9 min.", "r²SCAN+rVV10 single point with band energies, 3 runs (28 atoms, 12 k-points, bands at 22 k-points): 14 s each on 16 vCPUs (AMD EPYC), summing to 42 s.", "Together these used 2.0 vCPU-hours."]}}